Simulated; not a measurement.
{"formula": "TiSnO3", "space_group": "P2_1/m", "property": "point defect", "of": {"defect": "interstitial O"}, "method": {"name": "HSE06 supercell at one k-point, with the atoms held where r²SCAN+rVV10 left them after a search in PBEsol, and corrected for its size", "program": "VASP 6.6.1, with our DFT code for the band gap and the permittivities, and pydefect 0.10.1 for the correction"}, "notes": ["Charges from 0 to −2 were calculated, in a supercell of 60 atoms whose images lie 9.6 Å apart. There, at one mean-value k-point, away from Γ, VASP relaxed nine defect structures with PBEsol, and then, with r²SCAN+rVV10, the best at each charge that the defect held. A relaxation stops, often at its first step in the second functional, once it is predicted to gain under 4 meV more in the first or 8 meV in the second, and that gain is counted. One that runs out of steps may have up to 50 meV left. The size correction (after Kumagai and Oba) uses a static permittivity of 11 to 38 by axis.", "VASP then ran HSE06 on four of the defect's structures and on the perfect cell, with the atoms held. Those are the states that were stable in r²SCAN or might become so, and the hybrid hasn't tested any other charge. The valence-band top is the perfect cell's highest level, moved by r²SCAN's step from its k-point to the true top, and the gap of 3.1 eV is HSE06's by our DFT code. These values leave out spin–orbit coupling, which hardly changes the ground state's gap.", "Only its likeliest places were calculated, so a lower one may have been missed. Only the nearest neighbours are listed, so longer bonds may be left out.", "In such a compound of Ti, HSE06's gap may be too wide as well as too narrow, and the levels' depths err with it.", "The remaining notes are on the crystal's structure and ground state.", "The gap in r²SCAN+rVV10 is typically 20 to 30% too narrow, by our tests."], "caution": "Some of these results are doubtful; see the notes after them.", "structure": {"cell": {"a": 6.151, "b": 3.658, "c": 6.702, "beta": 111.4}, "sites": [["Ti", "2e", 0.0178, 0.25, 0.1936], ["Sn", "2e", 0.4196, 0.25, 0.7225], ["O", "2e", 0.0532, 0.25, 0.902], ["O", "2e", 0.3091, 0.25, 0.3865], ["O", "2e", 0.8059, 0.25, 0.3269]], "relaxed_in": "r²SCAN+rVV10", "starting_structure": "a calculated one from the Alexandria database"}, "values": {"host_band_gap_eV": 3.09, "stable_charges": null, "transition_levels": [{"charges": "0/-2", "above_valence_band_eV": 1.74, "below_conduction_band_eV": 1.35}]}, "ground_state": {"method": "r²SCAN+rVV10", "program": "our DFT code", "energy_above_hull_meV_per_atom": 68, "magnetic_order": "none"}, "notes_on_the_results": {"notes": ["The study in r²SCAN has these doubts. A separate search, for the crystal's doping limits, found this defect lower, with a formation energy at the valence-band top of 7.37 eV at a charge of −3. So which charges are stable isn't settled, nor is any level or energy that this undercuts. The hybrid ran only on its structures, so a level beside a charge of −3 isn't settled here either.", "As the Fermi level rises through the gap, the defect's charge seems to go from 0 to −2. (0/−2) lies 1.74 eV above the valence-band top and 1.35 eV below the conduction-band bottom. It takes more than one electron at once (negative U), and there the charge −1 lies 0.59 eV higher. No positive state was found to be stable in the gap.", "Counting from the valence-band top, the study from r²SCAN+rVV10's energies, in the same gap, has (0/−2) at 1.68 eV.", "At a charge of −2, it has 2 Ti at 1.92 to 2.03 Å and 1 Sn at 2.24 Å, and one O atom has moved 1.1 Å away from it. At a charge of 0, it has 1 Sn at 1.93 Å and 1 Ti at 2.08 Å.", "No run was made at a positive charge, since the search stops where PBEsol shows no level of the defect's own for more holes, so such a state isn't ruled out.", "The remaining notes are on the crystal's structure and ground state.", "Another structure of this formula, one from the Materials Project in space group R-3, lies 41 meV per atom below the crystal."], "on_the_method": {"known_error": "This sort of defect wasn't checked systematically, but donors' levels deeper than 0.1 eV were 0.3 eV from measured ones on average, and anion vacancies' 0.5 eV."}}, "run_times": {"this_property": ["Our DFT code, r²SCAN single point, 2 runs (10 atoms): 5 s (80 k-points) and 7 s (270 k-points) on 4 vCPUs (AMD EPYC).", "Our DFT code, r²SCAN single point with band energies, 2 runs (10 atoms, 80 k-points): 5 s (bands at 19 k-points) and 9 s (bands at 138 k-points) on 4 vCPUs (AMD EPYC).", "Our DFT code, HSE06 single point with band energies (10 atoms, 80 k-points, bands at 5 k-points): 61 s on 16 vCPUs (AMD EPYC).", "Our DFT code, r²SCAN single point with band energies (10 atoms, 128 k-points, bands at 4 k-points): 8 s on 4 vCPUs (AMD EPYC).", "Our DFT code, r²SCAN DFPT Γ-point phonons, permittivity and Born charges with their ground state (10 atoms, 96 k-points, further k-points of its own for the field's response): 33 s on 16 vCPUs (Intel Xeon).", "pydefect, finite-size charge corrections, 16 runs: 2 to 5 s each on 4 vCPUs, summing to 41 s.", "Its runs, timed or not, include those on the perfect crystal, and the semilocal search for the defect's structures."]}}